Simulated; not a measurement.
{"formula": "CuInZrSeS2", "space_group": "Cmcm", "property": "band gap", "method": {"name": "HSE06, without phonons or spin–orbit coupling, but for the values that name the coupling", "program": "dft", "known_error": "In our tests on nine compounds of Cu with an early transition metal, HSE06 was usually too wide, by 0.3 eV on average, and in two such oxides of Ag it was within 0.25."}, "notes": ["Coordinates of k are in the reciprocal axes of the conventional cell."], "structure": {"cell": {"a": 3.74, "b": 14.302, "c": 10.024}, "sites": [["Cu", "4c", 0, 0.464, 0.25], ["In", "4c", 0, 0.7577, 0.25], ["Zr", "4a", 0, 0, 0], ["Se", "4c", 0, 0.0745, 0.25], ["S", "8f", 0, 0.3806, 0.0572]], "relaxed_in": "r²SCAN", "starting_structure": "a calculated one from the Open Quantum Materials Database"}, "values": {"band_gap_eV": 1.09, "gap_type": "indirect", "valence_top_at": "zone-boundary point k = (0, 1, 0)", "conduction_bottom_at": "Γ", "least_direct_gap_eV": 1.15, "least_direct_gap_at": "zone-boundary point k = (0, 1, 0)", "band_gap_with_spin_orbit_eV": 1.05}, "ground_state": {"method": "r²SCAN", "program": "dft", "energy_above_hull_meV_per_atom": 82, "band_gap_eV": 0.67, "magnetic_order": "none"}, "notes_on_the_results": {"notes": ["The gap with spin–orbit coupling is HSE06's, less the 0.04 eV that the coupling takes from the gap in r²SCAN on this structure."]}, "run_times": {"this_property": ["HSE06 single point with band energies (12 atoms, 81 k-points, bands at 6 k-points): 44 s on 16 vCPUs (AMD EPYC).", "HSE06 single point (12 atoms, 81 k-points): 2.6 min on 16 vCPUs (AMD EPYC).", "r²SCAN+SOC single point with band energies (12 atoms, 81 k-points, with a search for the band edges over many further k-points): 20 s on 16 vCPUs (AMD EPYC).", "Together these used 58 vCPU-minutes.", "Of these, the runs added for a study of the band edges with spin–orbit coupling (methods run: r²SCAN+SOC) used 5.3 vCPU-minutes.", "A calculation may also rest on runs that weren't added for it."]}}